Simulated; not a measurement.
{"formula": "Gd3Mg3InGa2", "space_group": "P-62m", "property": "Mössbauer parameters", "of": {"nucleus": "155Gd"}, "method": {"name": "r²SCAN", "program": "dft", "known_error": "In our tests its isomer shifts missed 17 measured ones by 0.02 mm/s on average, of a range of 0.7."}, "notes": ["The parameters are for atoms at rest. Velocities are for the γ ray of 86.5 keV. The coupling is eQVzz, for the ground level's tabulated quadrupole moment Q of +1270 mb (Stone, IAEA, INDC(NDS)-0833, 2021).", "The isomer shift is against a source in SmPd₃, from the density at the nucleus by a straight line that is fitted to the measured shifts of 17 sites. Thirteen of those sites are in closely related silicides, and none is in an oxide. In our tests on three metals, Vzz was 0.4 to 1.6 times the measured one.", "Spin–orbit coupling is left out, which can move the gradients at and beside Gd and In. In our tests it moved some heavy elements' by next to nothing, and Bi's in Bi₂Se₃ by over half.", "The gradients are those of the magnetic state, whose order, uneven filling of the orbitals or slight distortion can give a site a gradient or an asymmetry that the structure's symmetry forbids.", "Where the asymmetry is near 1, the signs and Vzz's axis say little.", "The remaining notes are on the crystal's structure and ground state.", "r²SCAN can choose the wrong magnetic order in a metal."], "values": {"sites": {"Gd": {"isomer_shift_mm_per_s": 0.41, "quadrupole_coupling_mm_per_s": 5.46, "Vzz_1e21_V_per_m2": 12.4, "asymmetry": 0.97, "Vzz_axis": "at right angles to c (towards a neighbouring In)"}}}, "structure": {"cell": {"a": 7.37, "c": 4.569}, "sites": [["Gd", "3f", 0.4369, 0, 0], ["Mg", "3g", 0.7512, 0, 0.5], ["In", "1a", 0, 0, 0], ["Ga", "2d", "1/3", "2/3", 0.5]], "relaxed_in": "r²SCAN", "starting_structure": "a calculated one from the Open Quantum Materials Database"}, "ground_state": {"method": "r²SCAN", "program": "dft", "energy_above_hull_meV_per_atom": 0, "magnetic_order": "antiferromagnetic"}, "notes_on_the_results": {"notes": ["No hyperfine field is given, since in our tests at Eu and Gd its contact part was 3 to 8 times the whole measured field."]}, "run_times": {"this_property": ["r²SCAN single point with electric field gradients, 2 runs (18 atoms, spin-polarised): 2.3 min (440 k-points) and 2.8 min (210 k-points) on 16 vCPUs (Intel Xeon)."]}}